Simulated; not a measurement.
{"formula": "YMg5Rh2", "space_group": "Immm", "property": "orbital make-up of the electronic states", "method": {"name": "r²SCAN, with Löwdin's projections of the states", "program": "our DFT code", "known_error": "In our tests on 61 crystals, our DFT code and VASP agreed within 0.05 eV on a centre and 1 point on a share nine times in ten, but another choice of orbitals often changes a share by 10 to 60% of itself, and typically moves a centre by 0.1 eV, or by 0.3 for an early metal's d and 0.7 for a metal's p."}, "notes": ["Our DFT code projects the states on free atoms' orbitals, made orthogonal by Löwdin's method, and our own script averages over energy, so counts and shares are approximate.", "A shell's centre is the mean energy of the middle 80% of its filled states, over all its element's atoms, and its marks are the means around their 10% and 90% points. Its count includes its share of the bonds, so a formally empty shell has one too.", "Energies are from the Fermi level, and states are counted down to −12 eV, or −17 for Y 4d. A shell may have gaps between its marks, so its centre is a mean and needn't be a level. Weight in a distant band can pull a mark far out, and the centre too.", "Densities of states are of both spins, and are converged to about 5%, except beside narrow peaks and in dips. Those at the Fermi level are averaged over about 0.1 eV, so beside a steep edge they take in its tail.", "The d shell of Y is wide enough to take in part of the neighbours' states, so its weight in the filled states and at the Fermi level can be too high."], "caution": "Some of these results are doubtful; see the notes after them.", "structure": {"cell": {"a": 4.173, "b": 8.228, "c": 9.493}, "sites": [["Y", "2a", 0, 0, 0], ["Mg", "2d", 0.5, 0, 0.5], ["Mg", "8l", 0, 0.1814, 0.332], ["Rh", "4j", 0.5, 0, 0.2228]], "relaxed_in": "r²SCAN", "starting_structure": "a calculated one from the Alexandria database"}, "values": {"filled_shells": {"Y 4d": {"electrons_per_atom": 2.1, "centre_eV": -2.03, "lower_mark_eV": -3.7, "upper_mark_eV": -0.3}, "Rh 4d": {"electrons_per_atom": 8.9, "centre_eV": -2.25, "lower_mark_eV": -3.1, "upper_mark_eV": -1.4}}, "states_at_the_fermi_level_per_eV_per_atom": 0.44, "mean_states_per_eV_per_atom_in_ranges_from_the_fermi_level": {"−1.5 to 0 eV": 0.46, "−0.3 to 0 eV": 0.38, "0 to 0.3 eV": 0.48, "0 to 1.5 eV": 0.52}, "shares_at_the_fermi_level_percent": {"Y 4d": 21, "Rh 4d": 21, "the rest": 58}, "states_at_the_fermi_level_per_eV_per_atom_of_its_element": {"Y 4d": 0.75, "Rh 4d": 0.37}}, "ground_state": {"method": "r²SCAN", "program": "our DFT code", "energy_above_hull_meV_per_atom": 68, "magnetic_order": "none"}, "notes_on_the_results": {"notes": ["Within 1.5 eV of the Fermi level the density of states, per eV and atom and averaged over about 0.1 eV, is highest (0.74) at the lower end of that range. Within 1.5 eV of the Fermi level it is lowest (0.34) at −0.80 eV.", "The rest of the states lies in shells that aren't named, such as most elements' outer s, or in no orbital, as between the atoms. At the Fermi level it is so large that the named shells are a poor description. Most metals' empty p shells aren't projected on, so their neighbours' counts and shares take in part of that weight."]}, "run_times": {"this_property": ["Our DFT code, r²SCAN single point with density of states (8 atoms, 10×10×10 k-mesh, 18×18×18 k-mesh for the density of states): 36 s on 16 vCPUs (AMD EPYC)."]}}